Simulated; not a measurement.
{"property": "capture of carriers at a defect's level", "host": "β-Si₃N₄", "formula": "Si3N4", "space_group": "P6_3/m", "defect": "B on a site of Si next to B on a site of Si", "symbol": "B_Si–B_Si", "level": "(-1/-2)", "series": ["Capture at the levels of B_Si–B_Si in β-Si₃N₄", "Capture at the (-1/-2) level of B_Si in β-Si₃N₄, alone and with a neighbouring defect"], "method": "Every value is calculated by DFT, and not measured, in our plane-wave PAW DFT code. Each is under its method's name: the screened hybrid HSE06; DD-r²SCAN, which is r²SCAN with a share of 1/ε∞ = 0.248 of unscreened exact exchange; the middle-range hybrid HISS; or plain r²SCAN, whose gap is too narrow. The cell has 168 sites, on r²SCAN's lattice, with one mean-value k-point and smooth cutoffs centred on 480 eV (HSE06 and HISS) and 510 eV (DD-r²SCAN and r²SCAN). Each charge's start came from a search of many sites, shapes and spins in r²SCAN and HSE06, on an earlier build. HSE06 relaxed those starts. To find two states that a downhill path joins, one charge's structure is then given the other charge and relaxed. Each method relaxed both states at those spins, and followed each along the line through the minima, with closed shells kept unpolarised. Lower electronic states were searched for at both minima's structures, and not at the other points. The points take a looser SCF tolerance than the default, which moved a test's energy by under 0.2 meV. Where the carrier leaves its orbital on the defect, the difference of the two curves is extended as a straight line. Levels have Kumagai and Oba's correction (Phys. Rev. B 89, 195205), and count from that method's own band edges. The ions beyond the cell are added, as a second vibration that a point charge displaces, to the relaxation energies, Huang–Rhys factors, light, barriers and cross-sections. Cross-sections follow Alkauskas, Yan and Van de Walle (Phys. Rev. B 90, 075202), on each method's anharmonic curves. All take HSE06's electron–phonon coupling with the bands within 26 meV of the edge, uncorrected for the cell's charge, and a point charge's Sommerfeld factor at HSE06's harmonic mean mass. That analysis is by our own code. There is no spin–orbit coupling, dispersion term, vibrational entropy or narrowing of the gap by vibrations.", "lab_check": {"result": "This kind missed most of the marks that were set before it was compared with measurements. Only its levels passed. The figures are HSE06's, mostly for Si, Ge and GaN, and no gate oxide or silicon nitride was checked.", "levels": "Passed in HSE06 and DD-r²SCAN, and missed in the other two. 55 of 57 were found, and missed by 0.13 eV on average (10% of the gap), and by up to 0.67. DD-r²SCAN's missed by 0.13, HISS's by 0.18 and r²SCAN's by 0.28. Differences within a host missed by 0.14 eV, which is 90% of their mean size, though those over 0.2 eV had the right sign in 93% of pairs. The only three in oxides (Ga₂O₃ and ZnO) were all about 0.4 eV too shallow (34 to 71% of their depth). HSE06's gaps of GaN and AlN are 8% too narrow, and the other hybrids' 5 to 16% too wide. Oxides' gaps may be further off.", "relaxation_energies": "Missed. 20 were too large by 0.17 eV on average (53% of the measured mean), as an offset and not a factor, and the other hybrids' were larger still. In GaN about 0.07 eV of that comes from how the measured ones are defined. Changes within a host were good to 28%, and those over 0.1 eV had the right sign in 96% of pairs. Ten phonon energies were 37% too low, largely as they leave out the ions beyond the cell.", "light": "Missed. All 16 energies were too low, by 0.45 eV on average (17%; DD-r²SCAN's missed by 12% and HISS's by 11%) and by up to 1.3 in ZnO, though changes over 0.2 eV within a host all had the right sign. Ten widths in GaN were within 11% on average, but their order was unreliable.", "cross_sections": "Missed badly. 30 of 44 got a value. The 16 that release under three times their relaxation energy were off by a median factor of 10, and by up to 10⁵. The other 14 were off by a median factor of about 6,000, and by up to 10¹⁰ or more, nearly all too low, as were all 7 at attractive centres.", "barriers": "Missed. The cross-sections' own had a value for only 11, which missed by 0.02 eV on average, or as much as their size. Of the 16 classical barriers on the curves, 8 were under 0.1 eV, and the rest were 0.12 to 2.3 eV. So a high barrier or a small cross-section here doesn't show that the real capture is slow."}, "known_error": "A random sample, of 69 levels of 25 defects, was repeated in HSE06 in a cell about twice as large, at one k-point. In gaps over 2 eV the levels moved by 0.3% of the gap on average, the relaxation energies by 1.5% of their mean and the barriers by 5% of theirs. In narrower gaps those were 1.3%, 7% and 27%, the last mostly in a few cases. Cross-sections typically moved under twofold, but at worst by over 10⁵ (in Ge). By the later, fuller set of those repeats, about one in nine distances between the minima, and one in seven Huang–Rhys factors, moved by 10% or more. Searching 26 crossings in all coordinates changed their barriers by about 20% of their mean, and lowered 5 by over 0.1 eV. In a small cell, VASP's HSE06 repeated 172 sums of the two relaxation energies to 0.3% of their mean in the wider gaps, and to 0.5% in the narrower. In one more it ended in another electronic state, and was 55% higher. A barrier that rests on an extended curve is rough. Searching 61 defects again, with three times the random moves, found a lower state at 7 of their 183 stable charges (4%).", "definitions": "Q is the mass-weighted distance along the straight line from the higher charge's minimum (x = 0) to the lower's (x = 1). A charge's relaxation energy is its energy at the other's structure above its own minimum. Its phonon energy is from the cell's curvature along Q about that minimum, and its Huang–Rhys factor counts the phonons in its relaxation. A barrier on the curves is the least classical energy at which the two states meet, with the carrier at its band's edge. Tunnelling or a crossing off the line can make a real activation energy far lower, and a repulsive centre's field adds to it. Marcus's is (released − λ)²/4λ, for the mean relaxation energy λ, where the two are within twofold. A capture is inverted if it releases more than the final charge's relaxation energy. Light's energies are vertical ones, between the level and that band's edge. They're given where they lie in the gap and both charges keep the carrier on the defect, and don't show that it glows. A width is at half height, for a Gaussian. It takes one vibration along the line for all those in the cell, and so is narrower than they would give wherever soft and stiff ones both take part. A cross-section is for direct capture by many phonons alone, into one final structure, and is the coefficient over √(3kT/m), with the density-of-states mass. It leaves out capture through excited or hydrogen-like states, other vibrations, Auger capture and light, so a real one can be far larger. The carrier is taken to be in its band, though many oxides trap holes by themselves. A host's atom between the sites, with an empty site beside it, has sometimes just swung aside by about 1 Å, with its bonds whole. A small v is a vacancy.", "notes_with_values_in_HSE06_unless_they_name_another_method": ["Some of these results are doubtful; see the notes after them."], "band_gap_eV": {"HSE06": 5.77, "DD-r²SCAN": 6.95, "HISS": 6.62, "r²SCAN": 4.99}, "level_above_valence_band_eV": {"HSE06": 1.95, "DD-r²SCAN": 2.59, "HISS": 2.5, "r²SCAN": 1.4}, "distance_between_the_minima_u½Å": {"HSE06": 1.17, "DD-r²SCAN": 1.23, "HISS": 1.22, "r²SCAN": 1.13}, "longest_move_of_an_atom_Å": {"HSE06": 0.14, "DD-r²SCAN": 0.16, "HISS": 0.16, "r²SCAN": 0.14}, "part_of_each_relaxation_energy_from_ions_beyond_the_cell_eV": 0.21, "states": [{"charge": -1, "net_spin_μB": 1, "structure_in_HSE06": "One B lies on a 4-fold site of Si, with 4 N at 1.56 to 1.73 Å. Those two atoms are 3.05 Å apart.", "relaxation_is_a_rough_one_from_an_extended_curve_in": "r²SCAN", "relaxation_energy_eV": {"HSE06": 0.9, "DD-r²SCAN": 1.03, "HISS": 1.07, "r²SCAN": 0.75}, "phonon_energy_meV": {"HSE06": 64, "DD-r²SCAN": 65, "HISS": 67, "r²SCAN": 61}, "Huang_Rhys_factor": {"HSE06": 12.0, "DD-r²SCAN": 14.0, "HISS": 15.0, "r²SCAN": 10.0}}, {"charge": -2, "net_spin_μB": 0, "structure_in_HSE06": "One B lies on a 4-fold site of Si, with 4 N at 1.58 to 1.66 Å. One B lies on a 4-fold site of Si, with 4 N at 1.58 to 1.67 Å. Those two atoms are 2.79 Å apart.", "relaxation_energy_eV": {"HSE06": 1.06, "DD-r²SCAN": 1.16, "HISS": 1.19, "r²SCAN": 0.99}, "phonon_energy_meV": {"HSE06": 77, "DD-r²SCAN": 78, "HISS": 79, "r²SCAN": 76}, "Huang_Rhys_factor": {"HSE06": 13.0, "DD-r²SCAN": 14.0, "HISS": 14.0, "r²SCAN": 12.0}}], "electron_capture": {"reaction": "B_Si–B_Si(-1) + e⁻ → B_Si–B_Si(-2)", "centre": "repulsive", "energy_released_eV": {"HSE06": 3.82, "DD-r²SCAN": 4.36, "HISS": 4.12, "r²SCAN": 3.58}, "Marcus's_barrier_eV": {"HSE06": 2.06, "DD-r²SCAN": 2.43, "HISS": 1.98, "r²SCAN": 2.12}, "emitted_light_eV": {"HSE06": 2.76, "DD-r²SCAN": 3.19, "HISS": 2.93, "r²SCAN": 2.6}, "its_width_at_0_K_eV": {"HSE06": 0.7, "DD-r²SCAN": 0.73, "HISS": 0.74, "r²SCAN": 0.69}, "absorbed_light_that_frees_the_carrier_eV": {"HSE06": 4.72, "DD-r²SCAN": 5.39, "HISS": 5.2}, "doubts_on_the_cross_section": "In HSE06 the capture releases over three times its relaxation energy, where one vibration gives far too little, and other routes usually take over. The coupling along the line is very weak, as it is where symmetry forbids it, so other vibrations, or a band just past the edge, may carry the capture.", "direct_multiphonon_cross_section_at_300_K_cm²": {"HSE06": "under 1e-24", "DD-r²SCAN": "under 1e-24", "HISS": "under 1e-24", "r²SCAN": "under 1e-24"}, "in_HSE06": {"coupling_eV_per_u½Å": 0.0003, "coupling_taken_at": "B_Si–B_Si(-2)", "Sommerfeld_factor_at_300_K": 0.0019}}, "hole_capture": {"reaction": "B_Si–B_Si(-2) + h⁺ → B_Si–B_Si(-1)", "centre": "attractive", "energy_released_eV": {"HSE06": 1.95, "DD-r²SCAN": 2.59, "HISS": 2.5, "r²SCAN": 1.4}, "barrier_rests_on_an_extended_curve_in": "HSE06, DD-r²SCAN, HISS and r²SCAN", "Marcus's_barrier_eV": {"HSE06": 0.24, "DD-r²SCAN": 0.51, "HISS": 0.41, "r²SCAN": 0.08}, "emitted_light_eV": {"HSE06": 1.05, "DD-r²SCAN": 1.57, "HISS": 1.43}, "its_width_at_0_K_eV": {"HSE06": 0.6, "DD-r²SCAN": 0.66, "HISS": 0.68}, "absorbed_light_that_frees_the_carrier_eV": {"HSE06": 3.01, "DD-r²SCAN": 3.76, "HISS": 3.69, "r²SCAN": 2.39}, "doubts_on_the_cross_section": "An attractive centre often captures much faster through its hydrogen-like states.", "direct_multiphonon_cross_section_at_300_K_cm²": {"HSE06": 1.9e-15, "DD-r²SCAN": 1.2e-17, "HISS": 1.2e-16, "r²SCAN": 3.1e-14}, "its_range_among_the_hybrids_in_decades": 2.2, "in_HSE06": {"coupling_eV_per_u½Å": 0.057, "coupling_taken_at": "B_Si–B_Si(-1)", "Sommerfeld_factor_at_300_K": 41.0, "coefficient_at_300_K_cm³_per_s": 2.1e-08, "cross_section_cm²": {"150 K": 3.1e-15, "450 K": 1.8e-15}, "its_activation_energy_near_300_K_eV": -0.01}}, "agreement_between_methods": {"the_level_lies": {"in the gap's lower half": "HSE06, DD-r²SCAN, HISS and r²SCAN"}, "the_lower_barrier_on_the_curves_is": {"the hole's": "HSE06, DD-r²SCAN, HISS and r²SCAN"}, "the_electron's_capture_is": {"inverted": "HSE06, DD-r²SCAN, HISS and r²SCAN"}, "the_hole's_capture_is": {"inverted": "HSE06, DD-r²SCAN, HISS and r²SCAN"}, "range_of_λ_among_the_hybrids_as_percent_of_its_mean": 14}, "atoms_in_HSE06": {"orbital_that_takes_the_carrier": "By Löwdin's projections at x = 0.5 and one k-point, which can make like atoms differ, it has 68% on N7 (mostly p), and 2% on the half of the atoms that is furthest from the defect.", "bonds_and_near_distances_that_change_most_Å_from_-1_to_-2": ["N7–B1 1.731 → 1.581", "N7–B2 1.707 → 1.576", "Si1–N7 1.814 → 1.707", "N5–B1 1.601 → 1.663", "N4–B1 1.600 → 1.661", "N6–B2 1.609 → 1.670"], "columns": "atom | place at x = 0, in Å from the defect's middle | move to x = 1, in Å | moments at x = 0 and 1, in μB | Bader charges likewise", "nearest_atoms": ["B1 | 1.52 -0.15 0.00 | -0.13 -0.05 0.00 | 0.01 0.00 | 2.24 2.24", "B2 | -1.52 0.15 0.00 | 0.13 -0.05 0.00 | 0.01 0.00 | 2.24 2.24", "N1 | 1.36 1.40 0.00 | -0.02 -0.01 0.00 | 0.00 0.00 | -2.34 -2.33", "N2 | -1.52 1.00 -1.34 | 0.03 0.00 -0.01 | 0.02 0.00 | -2.32 -2.32", "N3 | -1.52 1.00 1.34 | 0.03 0.00 0.02 | 0.02 0.00 | -2.32 -2.32", "N4 | 2.25 -0.66 -1.33 | -0.01 -0.02 -0.02 | 0.01 0.00 | -2.32 -2.32", "N5 | 2.25 -0.66 1.33 | -0.02 -0.02 0.02 | 0.01 0.00 | -2.32 -2.32", "N6 | -2.77 -0.86 0.00 | 0.02 -0.02 0.00 | 0.00 0.00 | -2.32 -2.31", "N7 | -0.09 -0.79 0.00 | 0.01 0.00 0.00 | 0.71 0.00 | -1.59 -2.27", "Si1 | -0.31 -2.59 0.00 | 0.00 0.11 0.00 | 0.04 0.00 | 3.16 3.16", "N8 | -0.11 -0.93 -2.83 | 0.00 0.00 -0.10 | 0.05 0.00 | -2.37 -2.40", "N9 | -0.11 -0.93 2.83 | 0.00 0.00 0.10 | 0.05 0.00 | -2.37 -2.40"]}, "curves_in_HSE06": {"columns": "x | Q in u½Å | the cell's energy in eV above its own minimum, of B_Si–B_Si(-1) | of B_Si–B_Si(-2). Brackets mark a point that the curve leaves out, as one charge's electrons are changing their state there or before it, and a dash one that wasn't obtained.", "points": ["-2.08 | -2.43 | 2.583 | 6.549", "-1.50 | -1.75 | 1.386 | 4.556", "-0.96 | -1.12 | 0.589 | 2.961", "-0.45 | -0.53 | 0.134 | 1.712", "0.00 | 0.00 | 0.000 | 0.852", "0.25 | 0.29 | 0.043 | 0.493", "0.50 | 0.58 | 0.172 | 0.226", "0.75 | 0.88 | 0.390 | 0.058", "1.00 | 1.17 | 0.693 | 0.000", "1.76 | 2.06 | – | 0.620", "2.13 | 2.48 | – | 1.422", "2.49 | 2.91 | – | 2.627"]}, "host_crystal": {"primitive_cell_Å": ["0.0000 0.0000 -2.9061", "3.8027 -6.5865 0.0000", "-7.6055 0.0000 0.0000"], "supercell_matrix": [[0, 2, 1], [0, 1, -1], [-4, -1, 0]], "nearest_image_Å": 13.2, "means_over_directions_in_r²SCAN": {"optical_permittivity": 4.02, "static_permittivity": 7.75, "mean_longitudinal_optical_phonon_meV": 130}, "masses_of_one_band_and_valley_in_HSE06": {"electron": {"density_of_states": 0.71, "harmonic_mean": 0.47}, "hole": {"density_of_states": 1.0, "harmonic_mean": 0.96}}}, "notes_on_the_results": {"notes_with_values_in_HSE06_unless_they_name_another_method": ["This B_Si–B_Si(-2) lies 0.05 eV above the lowest that was found at that charge. The level between the two charges' lowest states is at 1.90 eV from the valence band's edge.", "In the search for starts this pair at -2 lay above its separated parts at every Fermi level, so there it isn't bound, and would last only while they can't move."]}, "run_times": ["HSE06 relaxation and search for lower electronic states in our DFT code, 3 runs (168 atoms): 19 to 21 s each on one H100.", "HSE06 in our DFT code: both charges' relaxations, the points of both curves, and the searches for lower electronic states (168 atoms): 114 s on one H100.", "HSE06 relaxation of the perfect supercell, and band edges in the primitive cell, in our DFT code (168 atoms): 27 s on one H200.", "HSE06 electron–phonon couplings with the band edges in our DFT code (168 atoms): 103 s on one H100.", "DD-r²SCAN in our DFT code: both charges' relaxations, the points of both curves, and the searches for lower electronic states (168 atoms): 169 s on one H100.", "DD-r²SCAN relaxation of the perfect supercell, and band edges in the primitive cell, in our DFT code (168 atoms): 17 s on one H200.", "HISS in our DFT code: both charges' relaxations, the points of both curves, and the searches for lower electronic states (168 atoms): 185 s on one H100.", "HISS relaxation of the perfect supercell, and band edges in the primitive cell, in our DFT code (168 atoms): 37 s on one H200.", "r²SCAN in our DFT code: both charges' relaxations, the points of both curves, and the searches for lower electronic states (168 atoms): 459 s on 32 vCPUs (AMD EPYC 9755).", "r²SCAN relaxation of the perfect supercell, and band edges in the primitive cell, in our DFT code (168 atoms): 12 s on 32 vCPUs (AMD EPYC)."]}